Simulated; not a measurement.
{"formula": "NbRu", "space_group": "Pmma", "property": "plasma frequency and Fermi velocity", "method": {"name": "r²SCAN", "program": "The DFT code and BoltzTraP2 26.3.1", "known_error": "In our tests on 28 metals, its plasma frequencies missed the measured ones by 13% in the median and were mostly too high, most of all in the magnets Fe and FeSn, at 1.7 and 2.6 times the measured."}, "notes": ["BoltzTraP2 interpolated the bands from 4697 irreducible k-points. The sums over the Fermi surface are at 300 K, without spin–orbit coupling. The plasma frequency is Drude's, unscreened. All electrons are taken to have one mean free path λ, which isn't calculated. Correlations that make electrons heavier are left out.", "These are the figures of the magnetic order that is given, and can change much with that order."], "caution": "The crystal's structure or ground state is in some doubt; see the notes after the results.", "values": {"plasma_frequency_eV": 3.01, "rms_fermi_velocity_1e5_m_per_s": 3.89, "resistivity_times_mean_free_path_1e-16_ohm_m2": 23.0, "lowest_plasma_frequency_eV": 1.96, "highest_plasma_frequency_eV": 3.63, "resistivity_times_mean_free_path_along_best_axis_1e-16_ohm_m2": 16.4, "resistivity_times_mean_free_path_along_worst_axis_1e-16_ohm_m2": 54.8}, "structure": {"cell": {"a": 13.636, "b": 3.066, "c": 4.535}, "sites": [["Nb", "2e", 0.25, 0, 0.182], ["Nb", "4i", 0.0752, 0, 0.692], ["Ru", "2f", 0.25, 0.5, 0.6769], ["Ru", "4j", 0.0943, 0.5, 0.1824]], "relaxed_in": "r²SCAN", "starting_structure": "a calculated one from the Open Quantum Materials Database"}, "ground_state": {"method": "r²SCAN", "program": "dft", "energy_above_hull_meV_per_atom": 18, "magnetic_order": "antiferromagnetic"}, "notes_on_the_results": {"notes": ["The plasma frequency is 3.63 eV along b, 3.18 along c and 1.96 along a, with a root mean square of 3.01. On their own k-mesh, these sums have 0.36 states per eV and atom at the Fermi level.", "The resistivity times λ is 16.4 × 10⁻¹⁶ Ω m² along b, 19.5 along c and 54.8 along a, with a harmonic mean of 23.0.", "The remaining notes are on the crystal's structure and ground state.", "The crystal lies 18 meV per atom above another structure of this formula, one built by analogy with a form of Nb₅VRu₆, in space group Immm.", "DFT often gives a metal weak moments that the real one lacks, so this one's may not be real."]}, "run_times": {"this_property": ["r²SCAN single point with band energies, 44 runs (24 atoms, 234 k-points, spin-polarised): from 53 s (bands at 50 k-points) to 7.2 min (bands at 248 k-points) on 16 vCPUs (Intel Xeon), summing to 2.1 h.", "BoltzTraP2, band interpolation and Boltzmann transport, 5 runs (24 atoms): from 5 s (34 bands, 50 irreducible k-points) to 28 s (38 bands, 1,760 irreducible k-points) on 4 vCPUs (AMD EPYC), summing to 55 s.", "BoltzTraP2, band interpolation and Boltzmann transport (24 atoms, 38 bands, 4,697 irreducible k-points): 99 s on 32 vCPUs (AMD EPYC).", "Together these used 34 vCPU-hours."]}}